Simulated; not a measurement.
{"material": "amorphous Mg₀.₈La₀.₂O₁.₁ on 4H-SiC", "family": "amorphous insulators on GaN and silicon carbide", "design": {"channel": "4H-SiC", "host": "Mg", "guest": "La", "share": 0.2, "nitrogen": 0}, "what": "one cell of amorphous Mg₀.₈La₀.₂O₁.₁", "formula": "La12Mg48O66", "method": "Quenched from the melt with the learned potential PET-MAD, which also gave the vibrations, and relaxed with its cell in r²SCAN (our DFT code). The gap with vibrations is from one snapshot, so its difference from the gap at rest is noisy. A gap is at Γ. It passes over one filled level for every 20 anions, and up to as many empty ones that are spread over fewer than ten atoms. The optical permittivity is from r²SCAN in VASP.", "check_against_measurements": {"summary": "Barriers for holes were compared with 18 photoemission values from three groups, mostly of simple oxides on GaN. A change of insulator within one group's values was 0.63 eV off, against 1.03 eV for predicting no change, but among the metal oxides alone it was hardly better than predicting no change. Barriers for electrons failed the same check (1.6 eV off, no better than no change), and oxynitrides, the interface's own dipole and the other properties are unchecked.", "properties": {"barrier for holes": {"bar": "missed, with an error in a change of 0.63 eV, where 0.5 was allowed and predicting no change gives 1.03", "least_change_taken_as_resolved": "0.65 eV"}}, "failed": {"barrier for electrons": "an error in a change of 1.63 eV, against a bar of 0.50 and 1.60 for predicting no change"}}, "known_limit": "Against 12 measured cases on GaN and SiC, ten of this method's conduction edges were within about 0.8 eV, as often high as low. MgO's was about 3 eV too low, and that of an oxide of Al and Ti 1.5 eV too high. So a change in the barrier for electrons between insulators was no better than predicting none.", "caveats": ["By our own rule, a cell is partly crystallised if its cations' strongest Bragg peak is over half a perfect crystal's. Glassy ones have 0.15 to 0.4 of it, and some lie between.", "The hybrid's gaps of these glasses can miss those of real films by about 2 eV either way. Silica's is 9.9 eV against a measured 8.9 (Afanas'ev and Stesmans, 2000), and MgO's barriers on GaN are 2.3 eV for holes and 0.1 for electrons, against a measured 1.2 and 2.8 (Supardan and colleagues, 2019)."], "quench_ps": 14.4, "partly_crystallised": false, "density_g_cm3": 3.882, "optical_permittivity_zz": 3.237, "gap_ev": {"r2scan": 3.367, "hse06": 4.298, "dielectric_dependent_pbe0": 5.555, "dielectric_dependent_pbe0_with_vibrations": 5.264}, "cations": {"La": {"anions_around": 6.75, "median_bond_angstrom": 2.512}, "Mg": {"anions_around": 4.292, "median_bond_angstrom": 2.009}}, "largest_force_left_ev_angstrom": 0.039, "structure_from_learned_potential": {"lattice_angstrom": [[11.854, 0.0, 0.0], [0.0, 11.854, 0.0], [0.0, 0.0, 11.854]], "sites_fractional": [["Mg", 0.3622, 0.3155, 0.0393], ["O", 0.6512, 0.5199, 0.1721], ["O", 0.7768, 0.2883, 0.2459], ["O", 0.2903, 0.1725, 0.9967], ["O", 0.8492, 0.4809, 0.6772], ["Mg", 0.4063, 0.9368, 0.6977], ["Mg", 0.1824, 0.0524, 0.5437], ["Mg", 0.6298, 0.3543, 0.1795], ["O", 0.8766, 0.6768, 0.2165], ["La", 0.69, 0.9045, 0.7096], ["Mg", 0.7104, 0.4007, 0.713], ["O", 0.6083, 0.6633, 0.9696], ["O", 0.8211, 0.4847, 0.4171], ["Mg", 0.6077, 0.6329, 0.7903], ["O", 0.3584, 0.8336, 0.5785], ["La", 0.0964, 0.2155, 0.0012], ["Mg", 0.13, 0.3366, 0.4397], ["O", 0.174, 0.7054, 0.4841], ["Mg", 0.6002, 0.306, 0.9016], ["La", 0.9213, 0.8984, 0.49], ["La", 0.2021, 0.4876, 0.8736], ["La", 0.2411, 0.6886, 0.1043], ["O", 0.1511, 0.2133, 0.5484], ["Mg", 0.3021, 0.4588, 0.6028], ["Mg", 0.3389, 0.7047, 0.7743], ["O", 0.5866, 0.3832, 0.3665], ["O", 0.2049, 0.41, 0.3201], ["Mg", 0.6636, 0.9413, 0.4114], ["Mg", 0.1945, 0.8204, 0.6001], ["O", 0.9494, 0.6929, 0.5029], ["La", 0.8126, 0.7644, 0.9367], ["O", 0.3374, 0.6688, 0.9364], ["Mg", 0.5519, 0.3954, 0.5323], ["O", 0.0823, 0.9486, 0.6197], ["O", 0.6826, 0.0703, 0.117], ["O", 0.0427, 0.8429, 0.3097], ["O", 0.7097, 0.0999, 0.3976], ["Mg", 0.2012, 0.8114, 0.3523], ["Mg", 0.9799, 0.9837, 0.7487], ["Mg", 0.4643, 0.4477, 0.7634], ["Mg", 0.8936, 0.2575, 0.8283], ["O", 0.3037, 0.8366, 0.222], ["Mg", 0.9434, 0.5747, 0.0919], ["Mg", 0.6861, 0.5115, 0.9917], ["Mg", 0.6426, 0.914, 0.0762], ["O", 0.4817, 0.9025, 0.0195], ["O", 0.9303, 0.2472, 0.6527], ["O", 0.5433, 0.021, 0.723], ["O", 0.7058, 0.309, 0.5638], ["O", 0.2032, 0.7924, 0.7584], ["O", 0.692, 0.9421, 0.9137], ["O", 0.4274, 0.34, 0.6309], ["Mg", 0.731, 0.1114, 0.9571], ["Mg", 0.5518, 0.6442, 0.1339], ["O", 0.141, 0.4642, 0.5505], ["O", 0.1616, 0.86, 0.9871], ["O", 0.7977, 0.8921, 0.312], ["O", 0.8435, 0.5602, 0.9584], ["Mg", 0.7687, 0.1756, 0.6503], ["O", 0.6049, 0.7947, 0.1842], ["Mg", 0.0867, 0.3116, 0.6867], ["O", 0.0788, 0.6186, 0.0002], ["Mg", 0.6974, 0.2619, 0.4011], ["Mg", 0.9179, 0.8348, 0.2066], ["Mg", 0.3777, 0.9593, 0.4699], ["O", 0.3455, 0.9893, 0.8462], ["Mg", 0.5233, 0.9951, 0.8866], ["Mg", 0.9326, 0.5124, 0.82], ["O", 0.6434, 0.6568, 0.3975], ["La", 0.2971, 0.9839, 0.067], ["O", 0.1247, 0.608, 0.2637], ["O", 0.2299, 0.3212, 0.7612], ["O", 0.8854, 0.1921, 0.9884], ["O", 0.224, 0.9713, 0.4054], ["O", 0.5855, 0.5402, 0.6213], ["O", 0.4033, 0.598, 0.1852], ["O", 0.7309, 0.8419, 0.5303], ["Mg", 0.1917, 0.9353, 0.8367], ["O", 0.5075, 0.8899, 0.4015], ["Mg", 0.8421, 0.3242, 0.0822], ["Mg", 0.4221, 0.1732, 0.2855], ["Mg", 0.871, 0.382, 0.5443], ["Mg", 0.1268, 0.4532, 0.1858], ["O", 0.9685, 0.3105, 0.4256], ["O", 0.6916, 0.3464, 0.0283], ["O", 0.2178, 0.395, 0.06], ["La", 0.7731, 0.6351, 0.5634], ["Mg", 0.068, 0.6106, 0.5977], ["O", 0.3401, 0.5503, 0.7288], ["La", 0.3986, 0.4374, 0.2927], ["O", 0.0169, 0.3637, 0.8496], ["O", 0.9656, 0.4171, 0.155], ["La", 0.8304, 0.084, 0.2393], ["O", 0.4404, 0.0415, 0.2021], ["O", 0.3716, 0.2599, 0.4015], ["O", 0.5519, 0.149, 0.9367], ["La", 0.4807, 0.6924, 0.5096], ["Mg", 0.203, 0.5589, 0.4089], ["O", 0.7454, 0.7158, 0.7538], ["Mg", 0.9965, 0.6759, 0.3413], ["O", 0.3664, 0.5374, 0.4632], ["O", 0.9637, 0.8509, 0.8503], ["Mg", 0.9855, 0.1747, 0.5118], ["O", 0.4958, 0.7677, 0.7685], ["Mg", 0.4775, 0.7591, 0.938], ["Mg", 0.0186, 0.9521, 0.9973], ["Mg", 0.3369, 0.2227, 0.5494], ["Mg", 0.6845, 0.5143, 0.3333], ["Mg", 0.8978, 0.3902, 0.3052], ["Mg", 0.7256, 0.7422, 0.2804], ["O", 0.4318, 0.3518, 0.8958], ["Mg", 0.4667, 0.8765, 0.2409], ["O", 0.0924, 0.0578, 0.1338], ["O", 0.3392, 0.0669, 0.5991], ["Mg", 0.5339, 0.1323, 0.0976], ["La", 0.367, 0.1874, 0.8041], ["O", 0.9815, 0.0625, 0.3937], ["O", 0.845, 0.0253, 0.658], ["O", 0.7313, 0.2471, 0.7977], ["Mg", 0.1007, 0.0054, 0.2941], ["O", 0.6182, 0.4669, 0.8322], ["O", 0.4754, 0.2786, 0.1632], ["O", 0.0751, 0.0597, 0.8678], ["O", 0.878, 0.9086, 0.0734], ["O", 0.0607, 0.5995, 0.7627], ["Mg", 0.0866, 0.733, 0.8663]]}, "structure_after_r2scan": {"lattice_angstrom": [[11.83, -0.191, 0.263], [-0.191, 12.052, 0.16], [0.263, 0.16, 11.68]], "sites_fractional": [["Mg", 0.3586, 0.3147, 0.0373], ["O", 0.6396, 0.5118, 0.173], ["O", 0.781, 0.288, 0.2496], ["O", 0.2883, 0.1702, 0.0079], ["O", 0.8516, 0.4798, 0.6752], ["Mg", 0.4056, 0.9522, 0.6884], ["Mg", 0.1831, 0.0498, 0.541], ["Mg", 0.6297, 0.3466, 0.1871], ["O", 0.8736, 0.684, 0.2138], ["La", 0.685, 0.8974, 0.7134], ["Mg", 0.7085, 0.4001, 0.7137], ["O", 0.6102, 0.6595, 0.9701], ["O", 0.8263, 0.4827, 0.4143], ["Mg", 0.6111, 0.6277, 0.7984], ["O", 0.3629, 0.8414, 0.5744], ["La", 0.0984, 0.2168, 0.9766], ["Mg", 0.1531, 0.3303, 0.4304], ["O", 0.1774, 0.7032, 0.4878], ["Mg", 0.5967, 0.3056, 0.9093], ["La", 0.9187, 0.8973, 0.4942], ["La", 0.1963, 0.491, 0.8738], ["La", 0.244, 0.6943, 0.1037], ["O", 0.1504, 0.208, 0.5575], ["Mg", 0.3104, 0.4708, 0.5908], ["Mg", 0.3467, 0.7033, 0.7715], ["O", 0.5869, 0.3727, 0.3688], ["O", 0.2112, 0.4311, 0.3099], ["Mg", 0.6636, 0.9433, 0.4108], ["Mg", 0.1968, 0.8156, 0.6049], ["O", 0.9474, 0.6913, 0.505], ["La", 0.8087, 0.7566, 0.9383], ["O", 0.3393, 0.6622, 0.9345], ["Mg", 0.5591, 0.3894, 0.535], ["O", 0.0837, 0.9379, 0.6184], ["O", 0.6865, 0.0779, 0.1249], ["O", 0.0384, 0.8437, 0.3156], ["O", 0.7171, 0.0979, 0.4084], ["Mg", 0.1956, 0.8142, 0.3549], ["Mg", 0.9814, 0.9791, 0.7499], ["Mg", 0.469, 0.4498, 0.7574], ["Mg", 0.8878, 0.2691, 0.825], ["O", 0.3026, 0.8356, 0.2243], ["Mg", 0.9442, 0.5776, 0.095], ["Mg", 0.6842, 0.5062, 0.9961], ["Mg", 0.6907, 0.9232, 0.084], ["O", 0.466, 0.8934, 0.0291], ["O", 0.9276, 0.2498, 0.6553], ["O", 0.5489, 0.0215, 0.7236], ["O", 0.7065, 0.3042, 0.5674], ["O", 0.2143, 0.7931, 0.7649], ["O", 0.6902, 0.9482, 0.9149], ["O", 0.4164, 0.3408, 0.6229], ["Mg", 0.7263, 0.1238, 0.9541], ["Mg", 0.5612, 0.6476, 0.1365], ["O", 0.1466, 0.4545, 0.5591], ["O", 0.1552, 0.8588, 0.9958], ["O", 0.8004, 0.8984, 0.312], ["O", 0.844, 0.5633, 0.9633], ["Mg", 0.7646, 0.17, 0.6559], ["O", 0.62, 0.797, 0.1733], ["Mg", 0.0912, 0.3138, 0.684], ["O", 0.086, 0.6135, 0.0024], ["Mg", 0.6973, 0.255, 0.4059], ["Mg", 0.9215, 0.8416, 0.2058], ["Mg", 0.3801, 0.9606, 0.4488], ["O", 0.3458, 0.9927, 0.8471], ["Mg", 0.5227, 0.9947, 0.8958], ["Mg", 0.929, 0.5171, 0.8183], ["O", 0.6448, 0.6477, 0.3926], ["La", 0.2896, 0.9845, 0.0711], ["O", 0.1159, 0.6143, 0.2607], ["O", 0.2074, 0.2901, 0.7988], ["O", 0.8856, 0.1976, 0.9851], ["O", 0.2232, 0.9751, 0.3983], ["O", 0.5908, 0.5205, 0.6292], ["O", 0.4061, 0.6096, 0.1845], ["O", 0.7156, 0.8331, 0.5289], ["Mg", 0.1928, 0.9314, 0.8403], ["O", 0.5111, 0.8825, 0.385], ["Mg", 0.8462, 0.3277, 0.0794], ["Mg", 0.3786, 0.1811, 0.2732], ["Mg", 0.8782, 0.3803, 0.5443], ["Mg", 0.1268, 0.4603, 0.1772], ["O", 0.9829, 0.3118, 0.4231], ["O", 0.6939, 0.3421, 0.032], ["O", 0.2172, 0.3947, 0.0527], ["La", 0.7693, 0.6292, 0.5633], ["Mg", 0.0657, 0.6047, 0.5952], ["O", 0.3432, 0.5483, 0.7259], ["La", 0.4071, 0.4481, 0.2869], ["O", 0.009, 0.3758, 0.848], ["O", 0.9655, 0.4221, 0.1522], ["La", 0.8408, 0.0924, 0.2417], ["O", 0.4285, 0.0464, 0.2147], ["O", 0.3212, 0.2658, 0.3896], ["O", 0.5473, 0.1468, 0.9461], ["La", 0.4856, 0.7078, 0.5001], ["Mg", 0.2064, 0.5683, 0.3987], ["O", 0.751, 0.7109, 0.7535], ["Mg", 0.9867, 0.6745, 0.3397], ["O", 0.3713, 0.5522, 0.4534], ["O", 0.9672, 0.8452, 0.855], ["Mg", 0.9874, 0.1766, 0.5158], ["O", 0.5074, 0.7589, 0.767], ["Mg", 0.4801, 0.7554, 0.9419], ["Mg", 0.0135, 0.952, 0.9977], ["Mg", 0.3296, 0.2247, 0.5442], ["Mg", 0.691, 0.5094, 0.3301], ["Mg", 0.9048, 0.387, 0.3067], ["Mg", 0.7262, 0.7496, 0.2835], ["O", 0.4338, 0.3465, 0.8889], ["Mg", 0.4712, 0.8777, 0.2168], ["O", 0.0716, 0.0511, 0.1369], ["O", 0.3453, 0.0697, 0.5834], ["Mg", 0.535, 0.1314, 0.1108], ["La", 0.368, 0.1868, 0.8059], ["O", 0.9825, 0.0638, 0.4005], ["O", 0.8475, 0.0216, 0.6594], ["O", 0.7263, 0.2455, 0.8035], ["Mg", 0.0969, 0.0054, 0.2966], ["O", 0.6219, 0.465, 0.8411], ["O", 0.469, 0.2814, 0.1629], ["O", 0.0786, 0.0521, 0.8649], ["O", 0.8642, 0.9069, 0.0723], ["O", 0.0614, 0.6056, 0.7616], ["Mg", 0.0879, 0.7309, 0.8685]]}, "run_times": ["r²SCAN and HSE06 on the channel's crystal in our DFT code (8 atoms): 8 s on 16 vCPUs (Intel Xeon).", "melt, quench and vibrations of the glass with PET-MAD, 6 runs (126 atoms): 1,002 to 2,464 s each on 4 vCPUs (AMD EPYC, Intel Xeon).", "r²SCAN relaxation of the glass in our DFT code, 6 runs (126 atoms): 178 to 383 s each on 16 vCPUs (AMD EPYC, Intel Xeon).", "levels of the glass in our DFT code, once with HSE06 and twice with dielectric-dependent PBE0, 6 runs (126 atoms): 284 to 640 s each on 16 vCPUs (AMD EPYC, Intel Xeon).", "melt and quench of the insulator on the channel with PET-MAD, 10 runs (285 atoms): 657 to 2,538 s each on 16 vCPUs (AMD EPYC, Intel Xeon).", "r²SCAN relaxation of the stack in our DFT code, 10 runs (381 atoms): 284 to 684 s each on 16 vCPUs (Intel Xeon)."]}